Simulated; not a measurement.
{"formula": "SrCeI4", "space_group": "C2/c", "property": "surface energy and work function", "of": {"face": "(0 1 0)", "termination": "2 I, with Sr at 0.63 Å beneath it as cut"}, "method": {"name": "r²SCAN on a slab", "program": "dft", "known_error": "In our r²SCAN tests on four faces of Fe and Ni, work functions were 0.25 to 1.0 eV too low, and Fe's mean surface energy matched measurement; other magnets' are untested."}, "notes": ["The slab was started in the crystal's magnetic order, and no other was tried at the face.", "Its f electrons can settle in other orbitals than the crystal's, which isn't checked directly. In our tests that moved a metal's surface energy by about 0.1 J/m², and made an oxide's far too high.", "The surface stress is rough: in our test on one face of a metal, it went from 0.8 to 1.9 N/m with the mesh and the thickness.", "The moments are sizes, for each element's outermost atoms, however deep those lie. Each is within a sphere whose radius is about 0.4 of its atom's shortest bond, so a change in that bond at the face changes the value by that alone.", "The cut breaks 6.2 Sr–I (3.50 to 3.51 Å) bonds per nm², for the two new faces together.", "The slab's atoms weren't shaken in DFT, so any distortion that orders the orbitals at the face may have been missed. In our tests with a U on six faces whose ions have a choice of orbitals, shaking lowered two surface energies, by 12 and 23%.", "The slab is bare and stoichiometric. A learned potential (PET-OMat) chose its cut and starting positions, from which r²SCAN relaxed it. A reconstruction may have been missed, and no other thickness was tried.", "The values leave out spin–orbit coupling.", "The remaining notes are on the crystal's structure and ground state.", "r²SCAN leaves the 4f electron of trivalent Ce at the Fermi level, which can make an insulator a metal. A partly filled 4f shell has several states in r²SCAN, and a calculation can end in one that is up to 0.1 eV per atom above the lowest.", "Without a U, r²SCAN can turn an insulating oxide or halide with moments into a metal.", "r²SCAN can give a metal moments that are too large, or that the real one lacks, and can choose the wrong order."], "caution": "Some of these results are doubtful; see the notes after them.", "structure": {"cell": {"a": 10.354, "b": 15.004, "c": 7.539, "beta": 124.72}, "sites": [["Sr", "4e", 0, 0.1356, 0.25], ["Ce", "4e", 0, 0.5014, 0.25], ["I", "8f", 0.1233, 0.3224, 0.5883], ["I", "8f", 0.1943, 0.0614, 0.7612]], "relaxed_in": "r²SCAN", "starting_structure": "a measured one from the Crystallography Open Database", "slab": {"atoms": 48, "thickness_A": 15.0, "surface_cell": {"a": 10.35, "b": 12.52, "gamma": 81.9}}}, "values": {"surface_energy_J_per_m2": 0.12, "work_function_eV": 3.17, "tensile_surface_stress_averaged_over_directions_N_per_m": 0.0, "outer_atoms_move_out_from_slab_middle_A": {"I": -0.03}, "moment_within_spheres_of_topmost_atoms_μB": {"Ce": 1.46}, "their_moment_within_spheres_in_the_crystal_μB": {"Ce": 1.43}}, "ground_state": {"method": "r²SCAN", "program": "dft", "energy_above_hull_meV_per_atom": 0, "magnetic_order": "antiferromagnetic"}, "notes_on_the_results": {"notes": ["The surface energy is so low that long-range dispersion forces, which r²SCAN lacks, may add much to it.", "The atoms of so soft a crystal can stay where the learned potential left them, with forces under the limit, so the outer atoms' moves are unsure.", "In r²SCAN+U (U = 1 eV on Ce) the crystal is a metal. Here it's relaxed and cut without the U, which our slabs keep only for closed shells, or for magnets with a clear gap. The slab's d or f electrons may still have settled in other orbitals than the crystal's, which isn't checked directly.", "The remaining notes are on the crystal's structure and ground state.", "In its magnetic order, a distortion shifts atoms by up to 0.01 Å, which is averaged out in the structure that is given."]}, "run_times": {"this_property": ["The learned potential PET-OMat, first guess at the structure, which DFT may not use (24 atoms): 17 s on 4 vCPUs (AMD EPYC).", "The learned potential PET-OMat, screening and relaxations of candidate slabs, 3 runs (at most 96 atoms): from 84 s (1 face) to 4.8 min (15 faces) on 16 vCPUs (AMD EPYC), summing to 8.1 min.", "r²SCAN relaxation in a fixed cell, 4 runs (48 atoms, 12 k-points, spin-polarised, cell with vacuum): from 7.6 min (4 steps) to 25 min (6 steps) on 16 vCPUs (Intel Xeon), summing to 55 min.", "r²SCAN single point, 7 runs (spin-polarised): from 12 min (24 atoms, 216 k-points) to 26 min (48 atoms, 24 k-points, cell with vacuum) on 16 vCPUs (Intel Xeon), summing to 2.0 h.", "Together these used 49 vCPU-hours.", "These runs were for 4 cuts of its faces together."]}}